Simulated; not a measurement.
{"formula": "WRhP2", "space_group": "P6_3/mmc", "property": "orbital make-up of the electronic states", "method": {"name": "r²SCAN, with Löwdin's projections of the states", "program": "our DFT code", "known_error": "In our tests on 61 crystals, our DFT code and VASP agreed within 0.05 eV on a centre and 1 point on a share nine times in ten, but another choice of orbitals often changes a share by 10 to 60% of itself, and typically moves a centre by 0.1 eV, or by 0.3 for an early metal's d and 0.7 for a metal's p."}, "notes": ["Our DFT code projects the states on free atoms' orbitals, made orthogonal by Löwdin's method, and our own script averages over energy, so counts and shares are approximate.", "A shell's centre is the mean energy of the middle 80% of its filled states, over all its element's atoms, and its marks are the means around their 10% and 90% points. Its count includes its share of the bonds, so a formally empty shell has one too.", "Energies are from the Fermi level, and states are counted down to −12 eV, or −17 for W 5d and P 3p. A shell may have gaps between its marks, so its centre is a mean and needn't be a level. Weight in a distant band can pull a mark far out, and the centre too.", "Densities of states are of both spins, and are converged to about 5%, except beside narrow peaks and in dips. Those at the Fermi level are averaged over about 0.1 eV, so beside a steep edge they take in its tail.", "The rest of the states lies in shells that aren't named, such as most elements' outer s, or in no orbital, as between the atoms. Most metals' empty p shells aren't projected on, so their neighbours' counts and shares take in part of that weight.", "These states are calculated without spin–orbit coupling, which would split W 5d."], "structure": {"cell": {"a": 3.379, "c": 11.712}, "sites": [["W", "2b", 0, 0, 0.25], ["Rh", "2a", 0, 0, 0], ["P", "4f", "1/3", "2/3", 0.1209]], "relaxed_in": "r²SCAN", "starting_structure": "a calculated one from the Alexandria database"}, "values": {"filled_shells": {"W 5d": {"electrons_per_atom": 5.2, "centre_eV": -3.64, "lower_mark_eV": -8.5, "upper_mark_eV": -1.1}, "Rh 4d": {"electrons_per_atom": 8.2, "centre_eV": -3.44, "lower_mark_eV": -6.3, "upper_mark_eV": -1.1}, "P 3p": {"electrons_per_atom": 3.5, "centre_eV": -5.1, "lower_mark_eV": -7.4, "upper_mark_eV": -1.8}}, "states_at_the_fermi_level_per_eV_per_atom": 0.44, "mean_states_per_eV_per_atom_in_ranges_from_the_fermi_level": {"−1.5 to 0 eV": 0.47, "−0.3 to 0 eV": 0.38, "0 to 0.3 eV": 0.43, "0 to 1.5 eV": 0.36}, "shares_at_the_fermi_level_percent": {"Rh 4d": 33, "P 3p": 33, "W 5d": 26, "the rest": 8}, "states_at_the_fermi_level_per_eV_per_atom_of_its_element": {"W 5d": 0.47, "Rh 4d": 0.59, "P 3p": 0.29}}, "ground_state": {"method": "r²SCAN", "program": "our DFT code", "energy_above_hull_meV_per_atom": 58, "magnetic_order": "none"}, "notes_on_the_results": {"notes": ["Within 1.5 eV of the Fermi level the density of states, per eV and atom and averaged over about 0.1 eV, is highest (0.80) at −1.15 eV. Within 1.5 eV of the Fermi level it is lowest (0.21) at +0.65 eV."]}, "run_times": {"this_property": ["Our DFT code, r²SCAN single point with density of states (8 atoms, 432 k-points, 2,904-point k-mesh for the density of states): 22 s on 4 vCPUs (AMD EPYC)."]}}